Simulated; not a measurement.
{"series": "Ions by the loss of Br from NBrₙ, in the gas", "what_changes": "the number of Br ligands, n", "about": "These values are gathered from the members' own records, and the series may have further members that aren't given here. A pair of members is compared in the methods that have both. The methods disagree on it if two put it in opposite orders, each by more than any stated margin, and it's otherwise too close to tell if one is within that margin. Signs are counted likewise. A percentage is null where the mean size is within the margin. Agreement between methods doesn't show that they're right.", "quantities": [{"quantity": "the threshold at 0 K of dissociative attachment, with the electron on what is lost, in eV", "methods_and_checks": ["A threshold is the least energy that an electron has to bring for the parts at rest, with no barrier or resonance calculated, and a negative one means that the step gives out energy. Single points in PySCF, in a triple-zeta basis with diffuse functions (quadruple zeta for CCSD(T)), on ωB97X-D3(BJ) structures, with a shared spin–orbit shift and, unless the value is vertical, zero-point energy. A member may never have been made. Each ion has the lowest form that any start reached. Other isomers weren't searched for, and may lie lower. Thresholds of attachment aren't checked against measurements."], "members": [{"member": "e⁻ + NBr → N + Br⁻", "ωB97M-V": -1.12, "PBE0-D3(BJ)": -0.9, "r²SCAN-D4": -0.91, "B2GP-PLYP-D3(BJ)": -1.2, "CCSD(T)": -1.24}, {"member": "e⁻ + NBr2 → NBr + Br⁻", "ωB97M-V": -1.74, "PBE0-D3(BJ)": -1.65, "r²SCAN-D4": -1.69, "B2GP-PLYP-D3(BJ)": -1.72, "CCSD(T)": -1.74}, {"member": "e⁻ + NBr3 → NBr2 + Br⁻", "ωB97M-V": -2.12, "PBE0-D3(BJ)": -2.18, "r²SCAN-D4": -2.3, "B2GP-PLYP-D3(BJ)": -2.06, "CCSD(T)": -2.08}], "agreement": {"margin": 0.05, "all methods": {"on_each_member's_sign": {"agree": 3, "disagree": 0}, "on_each_pair's_order": {"agree": 3, "disagree": 0}}, "PBE0-D3(BJ) against ωB97M-V": {"on_each_member's_sign": {"agree": 3, "disagree": 0}, "on_each_pair's_order": {"agree": 3, "disagree": 0}, "mean_difference": 0.0833, "mean_absolute_difference_as_percent_of_the_mean_size": 7.4, "mean_absolute_difference_in_changes_between_members_as_percent_of_their_mean_size": 28.0}, "r²SCAN-D4 against ωB97M-V": {"on_each_member's_sign": {"agree": 3, "disagree": 0}, "on_each_pair's_order": {"agree": 3, "disagree": 0}, "mean_difference": 0.0267, "mean_absolute_difference_as_percent_of_the_mean_size": 8.8, "mean_absolute_difference_in_changes_between_members_as_percent_of_their_mean_size": 39.0}, "B2GP-PLYP-D3(BJ) against ωB97M-V": {"on_each_member's_sign": {"agree": 3, "disagree": 0}, "on_each_pair's_order": {"agree": 3, "disagree": 0}, "mean_difference": 0.0, "mean_absolute_difference_as_percent_of_the_mean_size": 3.2, "mean_absolute_difference_in_changes_between_members_as_percent_of_their_mean_size": 14.0}, "CCSD(T) against ωB97M-V": {"on_each_member's_sign": {"agree": 3, "disagree": 0}, "on_each_pair's_order": {"agree": 3, "disagree": 0}, "mean_difference": -0.0267, "mean_absolute_difference_as_percent_of_the_mean_size": 3.2, "mean_absolute_difference_in_changes_between_members_as_percent_of_their_mean_size": 16.0}}}, {"quantity": "the threshold at 0 K of dissociative ionisation, in eV", "methods_and_checks": ["A threshold is the least energy that an electron has to bring for the parts at rest, with no barrier or resonance calculated, and a negative one means that the step gives out energy. Single points in PySCF, in a triple-zeta basis with diffuse functions (quadruple zeta for CCSD(T)), on ωB97X-D3(BJ) structures, with a shared spin–orbit shift and, unless the value is vertical, zero-point energy. A member may never have been made. Each ion has the lowest form that any start reached. Other isomers weren't searched for, and may lie lower. The check that follows covers only the members that are marked as within it. On 16 measured thresholds of dissociative ionisation (of halomethanes, three hydrides and three carbonyls), ωB97M-V is off by a mean of 0.25 eV (2.1%), which passes the limit of 3% that was set beforehand, as do its trends."], "members": [{"member": "e⁻ + NBr → N⁺ + Br + 2 e⁻", "ωB97M-V": 16.64, "PBE0-D3(BJ)": 17.06, "r²SCAN-D4": 17.22, "B2GP-PLYP-D3(BJ)": 16.54, "CCSD(T)": 16.52}, {"member": "e⁻ + NBr2 → NBr⁺ + Br + 2 e⁻", "note": "In the reference determinant of B2GP-PLYP-D3(BJ), NBr⁺ is a mixture of spins (⟨S²⟩ is 1.01, against 0.75 for a pure doublet), which makes B2GP-PLYP-D3(BJ) less sure.", "ωB97M-V": 11.96, "PBE0-D3(BJ)": 12.23, "r²SCAN-D4": 12.26, "B2GP-PLYP-D3(BJ)": 12.12, "CCSD(T)": 11.87}, {"member": "e⁻ + NBr3 → NBr2⁺ + Br + 2 e⁻", "ωB97M-V": 10.7, "PBE0-D3(BJ)": 10.7, "r²SCAN-D4": 10.6, "B2GP-PLYP-D3(BJ)": 10.65, "CCSD(T)": 10.7}], "agreement": {"margin": 0.05, "all methods": {"on_each_member's_sign": {"agree": 3, "disagree": 0}, "on_each_pair's_order": {"agree": 3, "disagree": 0}}, "PBE0-D3(BJ) against ωB97M-V": {"on_each_member's_sign": {"agree": 3, "disagree": 0}, "on_each_pair's_order": {"agree": 3, "disagree": 0}, "mean_difference": 0.23, "mean_absolute_difference_as_percent_of_the_mean_size": 1.8, "mean_absolute_difference_in_changes_between_members_as_percent_of_their_mean_size": 7.1}, "r²SCAN-D4 against ωB97M-V": {"on_each_member's_sign": {"agree": 3, "disagree": 0}, "on_each_pair's_order": {"agree": 3, "disagree": 0}, "mean_difference": 0.26, "mean_absolute_difference_as_percent_of_the_mean_size": 2.5, "mean_absolute_difference_in_changes_between_members_as_percent_of_their_mean_size": 11.4}, "B2GP-PLYP-D3(BJ) against ωB97M-V": {"on_each_member's_sign": {"agree": 3, "disagree": 0}, "on_each_pair's_order": {"agree": 3, "disagree": 0}, "mean_difference": 0.00333, "mean_absolute_difference_as_percent_of_the_mean_size": 0.8, "mean_absolute_difference_in_changes_between_members_as_percent_of_their_mean_size": 4.4}, "CCSD(T) against ωB97M-V": {"on_each_member's_sign": {"agree": 3, "disagree": 0}, "on_each_pair's_order": {"agree": 3, "disagree": 0}, "mean_difference": -0.07, "mean_absolute_difference_as_percent_of_the_mean_size": 0.5, "mean_absolute_difference_in_changes_between_members_as_percent_of_their_mean_size": 2.0}}}, {"quantity": "the threshold at 0 K of dissociative attachment, with the electron on what remains, in eV", "methods_and_checks": ["A threshold is the least energy that an electron has to bring for the parts at rest, with no barrier or resonance calculated, and a negative one means that the step gives out energy. Single points in PySCF, in a triple-zeta basis with diffuse functions (quadruple zeta for CCSD(T)), on ωB97X-D3(BJ) structures, with a shared spin–orbit shift and, unless the value is vertical, zero-point energy. A member may never have been made. Each ion has the lowest form that any start reached. Other isomers weren't searched for, and may lie lower. Thresholds of attachment aren't checked against measurements."], "members": [{"member": "e⁻ + NBr2 → NBr⁻ (as loosely held pieces) + Br", "note": "NBr⁻ has 1 stretched or broken N–Br bond (2.95 Å). Without the long bond, its pieces are N (Hirshfeld charge -0.15) and Br (Hirshfeld charge -0.85). So this value isn't comparable with an intact ion's.", "ωB97M-V": 0.24, "PBE0-D3(BJ)": 0.53, "r²SCAN-D4": 0.49, "B2GP-PLYP-D3(BJ)": 0.23, "CCSD(T)": 0.2}, {"member": "e⁻ + NBr3 → NBr2⁻ (as loosely held pieces) + Br", "note": "NBr2⁻ has 1 stretched or broken N–Br bond (4.89 Å). Without the long bond, its pieces are NBr (Hirshfeld charge -0.16) and Br (Hirshfeld charge -0.83). So this value isn't comparable with an intact ion's.", "ωB97M-V": -1.2, "PBE0-D3(BJ)": -1.19, "r²SCAN-D4": -1.3, "B2GP-PLYP-D3(BJ)": -1.13, "CCSD(T)": -1.13}], "agreement": {"margin": 0.05, "all methods": {"on_each_member's_sign": {"agree": 2, "disagree": 0}, "on_each_pair's_order": {"agree": 1, "disagree": 0}}, "PBE0-D3(BJ) against ωB97M-V": {"on_each_member's_sign": {"agree": 2, "disagree": 0}, "on_each_pair's_order": {"agree": 1, "disagree": 0}, "mean_difference": 0.15, "mean_absolute_difference_as_percent_of_the_mean_size": 20.8, "mean_absolute_difference_in_changes_between_members_as_percent_of_their_mean_size": 19.4}, "r²SCAN-D4 against ωB97M-V": {"on_each_member's_sign": {"agree": 2, "disagree": 0}, "on_each_pair's_order": {"agree": 1, "disagree": 0}, "mean_difference": 0.075, "mean_absolute_difference_as_percent_of_the_mean_size": 24.3, "mean_absolute_difference_in_changes_between_members_as_percent_of_their_mean_size": 24.3}, "B2GP-PLYP-D3(BJ) against ωB97M-V": {"on_each_member's_sign": {"agree": 2, "disagree": 0}, "on_each_pair's_order": {"agree": 1, "disagree": 0}, "mean_difference": 0.03, "mean_absolute_difference_as_percent_of_the_mean_size": 5.6, "mean_absolute_difference_in_changes_between_members_as_percent_of_their_mean_size": 5.6}, "CCSD(T) against ωB97M-V": {"on_each_member's_sign": {"agree": 2, "disagree": 0}, "on_each_pair's_order": {"agree": 1, "disagree": 0}, "mean_difference": 0.015, "mean_absolute_difference_as_percent_of_the_mean_size": 7.6, "mean_absolute_difference_in_changes_between_members_as_percent_of_their_mean_size": 7.6}}}]}